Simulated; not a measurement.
{"formula": "Sc2Ir5B2P", "space_group": "P4/mbm", "property": "optical response and colour of a metal", "method": {"name": "r²SCAN", "program": "dft", "known_error": "In our tests on 21 metals, its reflectance near 633 nm missed the measured one by 4 percentage points in the median, but by 19 to 28 in copper, TiN and AuAl₂, and in an earlier test by 38 in VN."}, "notes": ["The spectrum is that of independent particles, without local fields or spin–orbit coupling. The free electrons' damping isn't calculated, but taken as 0.1 eV. The transitions between bands are smeared by 0.1 eV, and their lifetimes, which would smooth peaks and dips, are left out.", "A reflectance is a flat surface's at normal incidence, and the colour is that of its mirror reflection in daylight. They and ε are means over polarisations. The film is free-standing and has that mean ε, and the sunlight is AM1.5G. The sphere is far smaller than the wavelength, and a value for a range is a mean over photon energy. The dip is the lowest clear local minimum from 390 to 750 nm, and its place is only rough.", "The lowest plasmon is taken as the first energy at which ε₁ rises through zero with an ε₂ under 2, or under 5 if that zero is sharp. The strongest peak of energy loss can lie far higher. Over 8 eV ε₁ often grazes zero, so the plasmon can be many eV wide, and another zero could have counted. Its energy hasn't been tested against measurement."], "values": {"unscreened_plasma_energy_of_free_electrons_eV": 3.95, "least_unscreened_plasma_energy_over_polarisations_eV": 2.44, "polarisation_of_plasmon_and_onset": "along c", "lowest_plasmon_eV": 21.9, "interband_onset_eV": null, "reflectance_percent": {"450 nm": 50, "550 nm": 52, "633 nm": 47, "650 nm": 47}, "permittivity_at_633_nm": {"ε1": 14, "ε2": 19}, "dip_in_reflectance": {"wavelength_nm": 710, "reflectance_percent": 46}, "interband_ε2": {"0.5 eV": 31, "0.75 eV": 26, "1 eV": 24, "1.25 eV": 16, "1.5 eV": 16, "2 eV": 19, "3 eV": 17, "5 eV": 14}, "colour_CIELAB": {"L*": 77, "a*": -3, "b*": 1, "C*": 3}, "sunlight_absorbed_by_an_opaque_piece_percent": 47, "daylight_through_a_10_nm_film_percent": 19, "width_of_hyperbolic_range_eV": 0.0, "absorption_of_a_small_sphere_in_water_um2_per_um3": {"400 to 700 nm": 11, "700 to 1350 nm": 5.0}, "mean_interband_ε2_from_800_to_2500_nm": 22}, "structure": {"cell": {"a": 9.119, "c": 3.161}, "sites": [["Sc", "4g", 0.1747, 0.6747, 0], ["Ir", "2c", 0, 0.5, 0.5], ["Ir", "8j", 0.0712, 0.212, 0.5], ["B", "4g", 0.3755, 0.8755, 0], ["P", "2a", 0, 0, 0]], "relaxed_in": "r²SCAN", "starting_structure": "a calculated one from the Alexandria database"}, "ground_state": {"method": "r²SCAN", "program": "dft", "energy_above_hull_meV_per_atom": 70, "magnetic_order": "none"}, "notes_on_the_results": {"notes": ["The free electrons' plasma energy is 3.95 eV (2.4 across c and 5.9 along c). The plasmon is given for light polarised along c, where the crystal conducts best. That polarisation's ε₁ first rises through zero at 1.65 eV, but with an ε₂ of 10 that is too damped to count as a plasmon. The lowest zero that is sharp, or has little loss, is the plasmon at 21.90 eV.", "Up to 8 eV, the mean ε₂ of the transitions between bands has local peaks of 24 at 2.2 eV and 18 at 3.8 eV. For light polarised along c, the ε₂ of the transitions between bands is already over 1 at 0.3 eV, the lowest energy that is looked at, so no onset is given. A clear window, in which it stays under 1 just above the plasmon, is looked for only where the plasmon lies under 5 eV.", "At 633 nm, depending on the polarisation, it reflects 50% across c and 42% along c, a contrast of 8 points.", "Between 0.5 and 5 eV, a small sphere of it in water absorbs with its most prominent peak at 1.63 eV, where its cross-section for each volume is 7.7 μm² per μm³ and ε is −0.92 + 11i for the polarisation that absorbs most. By 5 eV that cross-section has risen further, to 35. The sphere's plasmon needs ε₁ near −3.5 and a small ε₂.", "From 0.39 eV to 1.65 eV, ε₁ is negative for one polarisation and positive for another, and that is the widest of several such stretches. But to count as hyperbolic it has to be larger in size than ε₂ in both, and no such range is 0.05 eV wide. Within that stretch it comes nearest at 1.26 eV, where ε is 16 + 18i across c and −13 + 15i along c."]}, "run_times": {"this_property": ["r²SCAN single point with independent-particle optics (20 atoms, 224 k-points, 112-point k-mesh for the optics, 276 bands, k·p interpolation between the k-points): 5.4 min on 4 vCPUs (Intel Xeon)."]}}